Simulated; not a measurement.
{"formula": "BaCaAuSb", "space_group": "F-43m", "property": "electronic permittivity and Born charges", "method": {"name": "HSE06 perturbation theory, with the ions held, on the structure from r²SCAN+rVV10", "program": "dft", "known_error": "In our tests of HSE06 on 19 crystals without moments, the electronic permittivity was typically 2% from the measured one, and at worst 35% too low."}, "notes": ["The indices and the reflectance, at normal incidence, hold well below the gap and above the vibrations, and the polarisability is by Clausius and Mossotti's relation.", "The structure's stability wasn't tested in HSE06.", "The values leave out spin–orbit coupling.", "The remaining notes are on the crystal's structure and ground state.", "Without spin–orbit coupling, a narrow gap in r²SCAN+rVV10 of a compound of Sb, Te, Hg or Tl can be too wide as well as too narrow."], "caution": "Some of these results are doubtful; see the notes after them.", "values": {"electronic_permittivity": 19.3, "refractive_index": 4.4, "principal_refractive_indices": [4.398, 4.398, 4.398], "birefringence": 0.0, "reflectance_below_the_gap": 0.396, "electronic_polarisability_Å3_per_formula_unit": 24.9, "electronic_permittivity_tensor": [[19.3, 0, 0], [0, 19.3, 0], [0, 0, 19.3]], "born_charges_e": [{"site": "Ba", "mean": 2.85}, {"site": "Ca", "mean": 2.81}, {"site": "Au", "mean": -0.91}, {"site": "Sb", "mean": -4.75}]}, "structure": {"cell": {"a": 7.86}, "sites": [["Ba", "4a", 0, 0, 0], ["Ca", "4b", 0.5, 0.5, 0.5], ["Au", "4c", 0.25, 0.25, 0.25], ["Sb", "4d", 0.75, 0.75, 0.75]], "relaxed_in": "r²SCAN+rVV10", "starting_structure": "a calculated one from the Alexandria database"}, "ground_state": {"method": "r²SCAN+rVV10", "program": "dft", "energy_above_hull_meV_per_atom": 87, "magnetic_order": "none"}, "notes_on_the_results": {"notes": ["Where the gap without exact exchange is narrow or closed, as it is here, HSE06's electronic permittivity can be far off."]}, "run_times": {"this_property": ["HSE06 single point (4 atoms, 4×4×4 k-mesh): 13 s on 16 vCPUs (Intel Xeon).", "HSE06 DFPT permittivity and Born charges with their ground state (4 atoms, 4×4×4 k-mesh, 12×12×12 k-mesh for the field's response in a reduced basis, 18×18×18 k-mesh for the sum of the electric susceptibility, 3×3×3 k-mesh for the exact exchange in that response): 6.5 min on 16 vCPUs (Intel Xeon).", "Together these used 1.8 vCPU-hours."]}}